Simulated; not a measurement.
{"formula": "Hg2CdSe2S", "space_group": "Cmc2_1", "property": "second-order optical susceptibility", "method": {"name": "r²SCAN perturbation theory to third order, for the electrons at low frequency with the ions held, on the structure from r²SCAN+rVV10", "program": "The DFT code, with our own scripts for the figures over directions", "known_error": "The error of these figures isn't known, since our tests against measurement counted no such run."}, "notes": ["The response has local fields but no excitons, and keeps r²SCAN's own gap, which is about 0.1 eV on its k-mesh, though a mesh can miss the band edges."], "caution": "Some of these results are doubtful; see the notes after them.", "structure": {"cell": {"a": 12.823, "b": 7.397, "c": 6.99}, "sites": [["Hg", "8b", 0.1622, 0.1732, 0], ["Cd", "4a", 0, 0.3433, 0.4815], ["Se", "8b", 0.1637, 0.1685, 0.618], ["S", "4a", 0, 0.3398, 0.1191]], "relaxed_in": "r²SCAN+rVV10", "starting_structure": "a calculated one from the Alexandria database"}, "values": {"powder_d_pm_per_V": null, "largest_d_with_pump_and_harmonic_polarised_alike_pm_per_V": null}, "ground_state": {"method": "r²SCAN+rVV10", "program": "dft", "energy_above_hull_meV_per_atom": 39, "magnetic_order": "none"}, "notes_on_the_results": {"notes": ["This run failed a check, so its figures are only in these notes, as calculated, and aren't given as values. In r²SCAN+rVV10 the gap is only 0.09 eV, under our limit of 0.3 eV, below which a response of third order may be far off. In r²SCAN+rVV10 the least direct gap is only 0.09 eV, under our limit of 0.7 eV, below which a response of third order depends strongly on the gap, and may not be converged.", "d = χ⁽²⁾/2 in pm/V, with x, y and z along a, b and c: d₃₃ = −775, d₃₁ = −764, d₃₂ = −592, and symmetry gives the rest.", "Kurtz and Perry's root mean square over orientations, as for a powder, is 829 pm/V. With the pump and its harmonic polarised alike, d reaches 1085 pm/V, at θ = 45° from z and φ = 0° from x.", "The electrons' refractive index at low frequency is 3.306 for light polarised along a, 3.269 along b and 3.143 along c. Miller's ratio, the powder's d over the cube of the mean susceptibility of 9.50, is 0.967 pm/V. The run bounds its own numerical error at 4.34 pm/V in an entry of d.", "Spin–orbit coupling, which this response leaves out, closes the crystal's calculated gap, and if it closes the real one these values don't hold.", "The remaining notes are on the crystal's structure and ground state.", "In r²SCAN+rVV10, a gap as narrow as this crystal's is often half the real one, or less."]}, "run_times": {"this_property": ["r²SCAN DFPT Raman tensors and χ⁽²⁾ with their ground state (12 atoms, 36 k-points, 7×7×7 k-mesh for the density and further k-points of its own for the field's response): 50 min on 16 vCPUs (AMD EPYC)."]}}